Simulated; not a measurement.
{"formula": "CuSnF5", "space_group": "C2/c", "property": "spin–orbit splittings at the band edges", "method": {"name": "r²SCAN with spin–orbit coupling", "program": "dft", "known_error": "In our tests on 11 semiconductors with no atom heavier than tellurium, r²SCAN's split-off energies were typically 5% under the measured ones (in Carrier and Wei, arXiv:cond-mat/0403409), while its gaps are usually too narrow, and its spin splittings have had only one test against measurement (Sakano et al., arXiv:1205.3005)."}, "notes": ["The bands, and so the gap, were made self-consistent with spin–orbit coupling, with no atom moved.", "The crystal has an inversion, which with time reversal keeps every level twofold, so no band's spins are split.", "Coordinates of k are in the reciprocal axes of the conventional cell.", "The remaining notes are on the crystal's structure and ground state.", "r²SCAN puts Cu's and Ag's filled d levels too high, so such a compound's gap is typically 1 to 2 eV too narrow, and can close."], "structure": {"cell": {"a": 8.682, "b": 6.69, "c": 8.032, "beta": 117.47}, "sites": [["Cu", "4e", 0, 0.503, 0.25], ["Sn", "4a", 0, 0, 0], ["F", "4e", 0, 0.9272, 0.25], ["F", "8f", 0.0408, 0.2813, 0.4671], ["F", "8f", 0.2479, 0.4447, 0.8627]], "relaxed_in": "r²SCAN", "starting_structure": "a calculated one from the Alexandria database"}, "values": {"r²SCAN_gap_without_the_coupling_eV": 0.1, "r²SCAN_gap_with_the_coupling_eV": 0.09, "valence_top_at": "near k = (0.22, 0, 0.39)", "conduction_bottom_at": "near k = (0, 0.11, 0)", "valence_spin_splitting_meV": 0, "valence_spin_splitting_coefficient_α_eV_Å": 0, "conduction_spin_splitting_meV": 0, "conduction_spin_splitting_coefficient_α_eV_Å": 0}, "ground_state": {"method": "r²SCAN", "program": "dft", "energy_above_hull_meV_per_atom": 95, "magnetic_order": "none"}, "notes_on_the_results": {"notes": ["Without the coupling, neither edge is a threefold level that lies clear of the other bands, so no split-off energy is given."]}, "run_times": {"this_property": ["r²SCAN+SOC single point with band energies (14 atoms, 144 k-points, with a search for the band edges over many further k-points): 19 s on 16 vCPUs (AMD EPYC)."]}}